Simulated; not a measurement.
{"step": "Mo(OH)Cl4* + H* → MoCl4* + H2O*", "face": "tetragonal MoSi₂(112)", "about": "Part of a network of reactions for the thermal atomic layer deposition of MoSi2 on itself. The slab was cut from the crystal at rev-vdW-DF2's lattice (a = 3.215, c = 7.867 Å), and is 8.3 Å thick, with its lowest 57% of atoms held and Si outermost. In rev-vdW-DF2 it had the lowest surface energy of 19 endings of 9 low-index faces that aren't polar, each in its smallest cell, at chemical potentials midway between those of the film's equilibria with its two neighbouring solids. In rev-vdW-DF2's tests of this slab with Cl, CO and an adatom, a finer k-mesh than the energies' moved an energy of adsorption by up to 0.02 eV (1.8%), a wider cell (where the site was the same) by 0.03 eV (2.3%), and more held layers by 0.09 eV (7.4%), where the percentages are of those energies' mean size. Its outer atoms shift off their symmetric places, in patterns that lie within 0.02 eV a cell of one another. The film is taken to be this form of the crystal, though it may grow in another, or be amorphous.", "method": "Plane-wave PAW DFT in our DFT code. rev-vdW-DF2 made the structures and vibrations, from starts that learned potentials proposed, and r²SCAN+rVV10, optB88-vdW and RPBE are single points on those structures. optB88-vdW is close kin to rev-vdW-DF2, so their agreement shows little, and RPBE has no dispersion, so it binds large fragments too weakly. A star marks what is adsorbed. Each fragment is alone in its cell on a clean face, where a film that grows is crowded and rough. Energies are electronic, with no zero-point energy unless they say so. The slab is Mo24Si60, with its lowest 48 atoms held, in a cell of 1.24 nm² by 25 Å, with a dipole correction. Its k-mesh is 2×2 shifted for structures and 3×3 for energies, which are extrapolated from a Gaussian smearing of 0.2 eV. Each energy had a search for lower electronic states. rev-vdW-DF2's also tested for a magnet, and the other methods have spin only where it found one. Wavenumbers are with the slab held still, so by the reduced mass the stretch of a bond to one of its atoms is too low, by up to about half where that atom is much the lighter. Reactants and products are each at their lowest found, and apart, from runs that aren't among those timed here. For a metal complex that any cycle doses, a whole silane, H2, O2, O3 and N2O, that is only among the forms in which it lands from the gas. Atoms count as bonded within 1.22 times the sum of their covalent radii plus 0.1 Å, and hollows of different stacking aren't told apart.", "search": "The learned potential PET-MAD began 18 scans and 40 guesses with the bonds half made, and refined the lowest. Another learned potential climbed from 32 copies of the lowest tops. DFT tried 2 of the lowest paths, and a lower one may exist. Moves between sites and conformers are taken to be faster than the step. One calculator jumped between all these structures, which is the likely cause of any warning on its trajectory's energy.", "known_errors": ["Against 15 barriers of small molecules on Ru, Rh, Ir and NiAl, derived from measurements (three are those of functionals that match molecular beams, one of them RPBE), the mean absolute error was 0.41 eV (46% of the mean size) in rev-vdW-DF2, 0.50 (55%) in r²SCAN+rVV10, 0.35 (39%) in optB88-vdW and 0.16 (18%) in RPBE. On average rev-vdW-DF2 put the 7 from the gas 0.56 eV (77%) too low, the 5 splittings on the surface 0.29 eV (31%) too low and the 3 recombinations 0.28 eV (22%) too high. In rev-vdW-DF2, 29 differences between them of over 0.2 eV (0.87 on average) were 58% off, and 86% had the right sign. So rev-vdW-DF2 missed our pass mark (0.2 eV and 25%, with differences under 50% off and 85% right in sign). RPBE met it. Trends between faces are barely tested. No measured case had a halogen, a precursor or a large ligand, or was on Mo or a silicide.", "In all 26 whole reactions that were checked against tabulated enthalpies (of metal halides, carbonyls and RuO₄), all four methods put the way from the gaseous precursor to the film too far uphill, by a mean 1.6 to 1.9 eV a molecule (47% to 57% of the mean size). Their spread doesn't show this error, and how it's shared among the steps is unknown.", "A random 162 steps were searched again on PET-MAD alone, about three times as hard and from another seed. In rev-vdW-DF2 its top was over 0.1 eV lower (about 14% of a typical barrier) in 24, and that much higher in 11. Only 10 of the lower ones were converged saddles that lead to the products, and those were at most 0.5 eV lower.", "As a test of the program alone, VASP made r²SCAN+rVV10 single points on the same structures for 1099 steps of smaller fragments without spin. Its barriers differed from our DFT code's by a mean 0.004 eV (0.6% of their mean size), and by at most 0.03."], "outcome": "The top is a saddle that was converged on DFT's forces, with a negative curvature along its mode. DFT relaxations from its two sides gave the structures before and after it. Those could stop at 0.05 eV/Å, so either may be a shelf and no true minimum. It's the highest point of a path of several stages, not all of which DFT followed.", "top_above_the_reactants_eV": {"rev-vdW-DF2": 1.62, "r²SCAN+rVV10": 1.78, "optB88-vdW": 1.64, "RPBE": 1.63, "range": "0.16 eV, 10% of their mean size (0.16 eV without RPBE)"}, "reaction_energy_eV": {"rev-vdW-DF2": 1.17, "r²SCAN+rVV10": 1.2, "optB88-vdW": 1.2, "RPBE": 0.97, "range": "0.23 eV, 20% of their mean size (0.03 eV without RPBE)", "signs": "agree"}, "rates": {"about": "By transition-state theory, at kT/h over the highest in free energy of the top and the two sides, with no tunnelling, diffusion or count of equivalent paths. Where two fragments meet, a constant is per site, and is to be multiplied by both coverages. The adsorbate's atoms vibrate harmonically on a rigid slab, with imaginary modes and those under 50 cm⁻¹ raised to that, which understates the entropy of what is loosely bound.", "°C": [200, 300, 400], "forward": {"rev-vdW-DF2_zero_point_change_to_the_top_eV": -0.08, "rev-vdW-DF2_prefactor_over_the_top_at_300_°C_per_s": "8.5e+12", "log10_rate_constant_per_s": {"rev-vdW-DF2": [-3.5, -0.6, 1.5], "r²SCAN+rVV10": [-5.2, -2.0, 0.3], "optB88-vdW": [-3.7, -0.8, 1.3], "RPBE": [-3.6, -0.7, 1.4], "range": [1.7, 1.4, 1.2], "range_without_RPBE": [1.7, 1.4, 1.2]}}, "backward": {"rev-vdW-DF2_zero_point_change_to_the_top_eV": -0.16, "rev-vdW-DF2_prefactor_over_the_top_at_300_°C_per_s": "1.4e+11", "log10_rate_constant_per_s": {"rev-vdW-DF2": [8.1, 8.6, 9.0], "r²SCAN+rVV10": [6.7, 7.5, 8.0], "optB88-vdW": [8.1, 8.6, 9.0], "RPBE": [5.8, 6.7, 7.4], "range": [2.3, 1.9, 1.6], "range_without_RPBE": [1.4, 1.1, 1.0]}}}, "in_rev-vdW-DF2": {"apart": {"Mo(OH)Cl4*": "Mo to 2 Mo and 3 Si; Cl to 1 Si (×3); O to 1 Si", "H*": "H to 1 Si", "MoCl4*": "Mo to 1 Mo and 2 Si; Cl to 1 Si (×3)", "H2O*": "O to 1 Si"}, "along_the_path": {"before": {"eV_against_the_top_on_the_structures_mesh": -0.25, "parting_Mo1–O6_Å": 1.94, "forming_O6–H8_Å": 2.19, "bonded": "Mo to 1 Mo and 2 Si; Cl to 1 Si (×3); H to 2 Si"}, "top": {"eV_against_the_top_on_the_structures_mesh": 0.0, "parting_Mo1–O6_Å": 2.03, "forming_O6–H8_Å": 1.45, "bonded": "Mo to 1 Mo and 2 Si; Cl to 1 Si (×3); H to 1 Si"}, "after": {"eV_against_the_top_on_the_structures_mesh": -0.61, "parting_Mo1–O6_Å": 2.18, "forming_O6–H8_Å": 0.99, "bonded": "Mo to 1 Mo and 2 Si; Cl to 1 Si (×3)"}}, "at_the_top": {"bonds_to_the_slab_Å": {"Mo1–Si(s)": [2.45, 2.61], "Mo1–Mo(s)": [3.21], "Cl3–Si(s)": [2.18], "Cl4–Si(s)": [2.27], "Cl5–Si(s)": [2.41], "H8–Si(s)": [1.73]}, "own_bonds_Å": {"Mo1–Cl2": 2.39, "Mo1–Cl3": 2.75, "Mo1–Cl4": 2.51, "Mo1–Cl5": 2.51, "Mo1–O6": 2.03, "O6–H7": 0.98}, "bader_charge_e": -1.67, "bader_charges_e": {"Mo1": 1.27, "Cl2": -0.54, "Cl3": -0.67, "Cl4": -0.62, "Cl5": -0.55, "O6": -1.05, "H7": 0.56, "H8": -0.06}, "work_function_eV": {"clean": 4.58, "with_it": 5.44}, "d_band_centre_of_the_bonded_atoms_when_clean_eV": -0.28, "moment_of_the_cell_μB": 0.65, "largest_move_of_a_slab_atom_Å": 0.65, "wavenumbers_cm-1": "1036i 60 71 77 92 95 125 128 137 164 178 189 232 251 274 284 305 332 527 551 742 862 971 3501", "structure_Å": "Mo1 0.00 0.00 1.70; Cl2 -0.13 -0.43 4.05; Cl3 -2.70 -0.27 2.15; Cl4 -0.11 2.42 2.35; Cl5 2.45 -0.32 2.15; O6 -0.27 -2.01 1.57; H7 -0.59 -2.29 2.46; H8 -1.10 -2.61 0.55; Mo(s) -1.32 0.48 -1.19; Si(s) 0.97 -0.51 -0.49; Si(s) 0.36 2.08 0.16; Si(s) -3.13 -0.73 0.06; Si(s) 3.45 -1.02 0.07; Si(s) -2.16 -3.57 -0.43"}}, "doubts": ["Some of these results are doubtful; see the notes after them."], "notes_on_the_results": {"doubts": ["The top moves distant atoms of the slab by up to 0.44 Å, so its energy may include a change of the face itself."]}, "run_times": ["a search for a fragment's poses with the learned potential PET-MAD (91 atoms): 391 s on 16 vCPUs (AMD EPYC).", "a search for a step's saddles with the learned potential PET-MAD (92 atoms): 1,765 s on 16 vCPUs (AMD EPYC).", "rev-vdW-DF2 search for a saddle and its ends in our DFT code, with the learned potential PET-MAD choosing the steps (92 atoms): 2,560 s on 16 vCPUs (AMD EPYC).", "rev-vdW-DF2 relaxation of a slab in our DFT code (84 atoms): 23 s on 16 vCPUs (AMD EPYC).", "rev-vdW-DF2 single point on a slab in our DFT code, with a search for lower electronic states, 3 runs (84 to 92 atoms): 16 to 252 s each on 16 vCPUs (AMD EPYC).", "r²SCAN+rVV10 single point on a slab in our DFT code, with a search for lower electronic states, 2 runs (84 to 92 atoms): 92 to 375 s each on 16 vCPUs (AMD EPYC).", "optB88-vdW single point on a slab in our DFT code, with a search for lower electronic states, 2 runs (84 to 92 atoms): 29 to 264 s each on 16 vCPUs (AMD EPYC).", "RPBE single point on a slab in our DFT code, with a search for lower electronic states, 2 runs (84 to 92 atoms): 41 to 200 s each on 16 vCPUs (AMD EPYC).", "searches for saddles and their ends with a learned potential, and not DFT (92 atoms): 22 s on one shared H100.", "rev-vdW-DF2 force constants of an adsorbate by finite differences in our DFT code, 2 runs (92 atoms): 552 to 755 s each on 16 vCPUs (AMD EPYC)."]}